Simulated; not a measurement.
{"formula": "Fe2CoRh6", "space_group": "Fmmm", "property": "plasma frequency and Fermi velocity", "method": {"name": "r²SCAN", "program": "The DFT code and BoltzTraP2 26.3.1", "known_error": "In our tests on 28 metals, its plasma frequencies missed the measured ones by 13% in the median and were mostly too high, most of all in the magnets Fe and FeSn, at 1.7 and 2.6 times the measured."}, "notes": ["The sums over the Fermi surface are at 300 K, without spin–orbit coupling. The plasma frequency is Drude's, unscreened. All electrons are taken to have one mean free path λ, which isn't calculated. Correlations that make electrons heavier are left out.", "These are the figures of the magnetic order that is given, and can change much with that order.", "The remaining notes are on the crystal's structure and ground state.", "r²SCAN puts the magnetic metals Cr, Fe and Co too low in energy beside many of their compounds, so one that has been made can seem unstable, most of all where that element is among its competing phases.", "r²SCAN can give a metal moments that are too large, or that the real one lacks, and can choose the wrong order."], "caution": "Some of these results are doubtful; see the notes after them.", "structure": {"cell": {"a": 3.805, "b": 11.024, "c": 11.367}, "sites": [["Fe", "8i", 0, 0, 0.3405], ["Co", "4a", 0, 0, 0], ["Rh", "8h", 0, 0.3358, 0], ["Rh", "16m", 0, 0.1608, 0.1672]], "relaxed_in": "r²SCAN", "starting_structure": "a calculated one from the Alexandria database"}, "values": {"plasma_frequency_eV": 4.35, "rms_fermi_velocity_1e5_m_per_s": 2.89, "resistivity_times_mean_free_path_1e-16_ohm_m2": 8.64, "lowest_plasma_frequency_eV": 2.82, "highest_plasma_frequency_eV": 5.18, "resistivity_times_mean_free_path_along_best_axis_1e-16_ohm_m2": 6.42, "resistivity_times_mean_free_path_along_worst_axis_1e-16_ohm_m2": 15.9}, "ground_state": {"method": "r²SCAN", "program": "dft", "energy_above_hull_meV_per_atom": 73, "magnetic_order": "antiferromagnetic"}, "notes_on_the_results": {"notes": ["The plasma frequency is 5.18 eV along a, 4.69 along c and 2.82 along b, with a root mean square of 4.35. On their own k-mesh, these sums have 1.15 states per eV and atom at the Fermi level.", "The resistivity times λ is 6.42 × 10⁻¹⁶ Ω m² along a, 7.79 along c and 15.9 along b, with a harmonic mean of 8.64.", "A check of the slopes at some points suggests that the interpolation makes the plasma frequency about 4% too low."]}, "run_times": {"this_property": ["r²SCAN single point with band energies, 112 runs (18 atoms, 432 k-points, spin-polarised): from 46 s (bands at 66 k-points) to 3.0 min (bands at 273 k-points) on 16 vCPUs, summing to 2.5 h.", "BoltzTraP2, band interpolation and Boltzmann transport, 5 runs (18 atoms): from 13 s (38 bands, 66 irreducible k-points) to 1.8 min (40 bands, 2,711 irreducible k-points) on 4 vCPUs (AMD EPYC), summing to 3.1 min.", "BoltzTraP2, band interpolation and Boltzmann transport, 2 runs (18 atoms, 40 bands): 3.9 min (7,209 irreducible k-points) and 16 min (15,026 irreducible k-points) on 32 vCPUs.", "Together these used 51 vCPU-hours."]}}